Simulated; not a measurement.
{"formula": "Zr3PdZn8", "space_group": "R3m", "property": "orbital make-up of the electronic states", "method": {"name": "r²SCAN, with Löwdin's projections of the states", "program": "our DFT code", "known_error": "In our tests on 61 crystals, our DFT code and VASP agreed within 0.05 eV on a centre and 1 point on a share nine times in ten, but another choice of orbitals often changes a share by 10 to 60% of itself, and typically moves a centre by 0.1 eV, or by 0.3 for an early metal's d and 0.7 for a metal's p."}, "notes": ["Our DFT code projects the states on free atoms' orbitals, made orthogonal by Löwdin's method, and our own script averages over energy, so counts and shares are approximate.", "A shell's centre is the mean energy of the middle 80% of its filled states, over all its element's atoms, and its marks are the means around their 10% and 90% points. Its count includes its share of the bonds, so a formally empty shell has one too.", "In our tests against measurement (in arXiv:1505.05245 and arXiv:2007.11150), r²SCAN put the d states of Zn and Cd 1.6 to 3.2 eV too high.", "Energies are from the Fermi level, and states are counted down to −12 eV, or −17 for Zr 4d and Zn 3d. A shell may have gaps between its marks, so its centre is a mean and needn't be a level. Weight in a distant band can pull a mark far out, and the centre too.", "Densities of states are of both spins, and are converged to about 5%, except beside narrow peaks and in dips. Those at the Fermi level are averaged over about 0.1 eV, so beside a steep edge they take in its tail.", "The rest of the states lies in shells that aren't named, such as most elements' outer s, or in no orbital, as between the atoms. Most metals' empty p shells aren't projected on, so their neighbours' counts and shares take in part of that weight.", "The remaining notes are on the crystal's structure and ground state.", "r²SCAN can give a metal moments that are too large, or that the real one lacks, and can choose the wrong order."], "caution": "The crystal's structure or ground state is in some doubt; see the notes after the results.", "structure": {"cell": {"a": 5.096, "c": 25.276}, "sites": [["Zr", "3a", 0, 0, 0], ["Zr", "3a", 0, 0, 0.1269], ["Zr", "3a", 0, 0, 0.5063], ["Pd", "3a", 0, 0, 0.6251], ["Zn", "3a", 0, 0, 0.3146], ["Zn", "3a", 0, 0, 0.8154], ["Zn", "9b", 0.1662, 0.8338, 0.3979], ["Zn", "9b", 0.1663, 0.8337, 0.8992]], "relaxed_in": "r²SCAN", "starting_structure": "a calculated one from the Alexandria database"}, "values": {"filled_shells": {"Zr 4d": {"electrons_per_atom": 3.6, "centre_eV": -1.84, "lower_mark_eV": -5.7, "upper_mark_eV": -0.3}, "Pd 4d": {"electrons_per_atom": 9.4, "centre_eV": -3.35, "lower_mark_eV": -4.4, "upper_mark_eV": -2.3}, "Zn 3d": {"electrons_per_atom": 9.9, "centre_eV": -7.63, "lower_mark_eV": -8.3, "upper_mark_eV": -7.1}}, "states_at_the_fermi_level_per_eV_per_atom": 0.33, "mean_states_per_eV_per_atom_in_ranges_from_the_fermi_level": {"−1.5 to 0 eV": 0.51, "−0.3 to 0 eV": 0.43, "0 to 0.3 eV": 0.35, "0 to 1.5 eV": 0.49}, "shares_at_the_fermi_level_percent": {"Zr 4d": 60, "Pd 4d": 3, "Zn 3d": 2, "the rest": 35}, "states_at_the_fermi_level_per_eV_per_atom_of_its_element": {"Zr 4d": 0.78, "Pd 4d": 0.13, "Zn 3d": 0.01}}, "ground_state": {"method": "r²SCAN", "program": "our DFT code", "energy_above_hull_meV_per_atom": 21, "magnetic_order": "ferromagnetic", "kind_of_order_is_decided_in_this_method": false}, "notes_on_the_results": {"notes": ["Within 1.5 eV of the Fermi level the density of states, per eV and atom and averaged over about 0.1 eV, is highest (0.86) at +0.35 eV. It stays above half of that from +0.23 to +0.78 eV. Within 1.5 eV of the Fermi level it is lowest (0.26) at +0.10 eV.", "The remaining notes are on the crystal's structure and ground state.", "The magnetic order is undecided, since the lowest states are too close to rank with confidence."]}, "run_times": {"this_property": ["Our DFT code, r²SCAN single point with density of states (12 atoms, 8×8×8 k-mesh, 15×15×15 k-mesh for the density of states, spin-polarised): 2.5 min on 16 vCPUs (AMD EPYC)."]}}